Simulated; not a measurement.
{"formula": "K2BC3N3", "space_group": "Fdd2", "property": "orbital make-up of the electronic states", "method": {"name": "r²SCAN, with Löwdin's projections of the states", "program": "our DFT code", "known_error": "In our tests on 61 crystals, our DFT code and VASP agreed within 0.05 eV on a centre and 1 point on a share nine times in ten, but another choice of orbitals often changes a share by 10 to 60% of itself, and typically moves a centre by 0.1 eV, or by 0.3 for an early metal's d and 0.7 for a metal's p."}, "notes": ["Our DFT code projects the states on free atoms' orbitals, made orthogonal by Löwdin's method, and our own script averages over energy, so counts and shares are approximate.", "A shell's centre is the mean energy of the middle 80% of its filled states, over all its element's atoms, and its marks are the means around their 10% and 90% points. Its count includes its share of the bonds, so a formally empty shell has one too.", "What a shell has below the lowest energy that is counted, as in the 2s bands of N, O and F, is left out, so its count can be short.", "Energies are from the valence-band top, and states are counted down to −12 eV, or −17 for K 3p. A shell may have gaps between its marks, so its centre is a mean and needn't be a level. Weight in a distant band can pull a mark far out, and the centre too.", "The shares of the highest filled and the lowest empty state are means over any states that are degenerate with them. Those within 0.3 eV can differ, since a flatter band nearby can outweigh that state.", "The rest of the states lies in shells that aren't named, such as most elements' outer s, or in no orbital, as between the atoms. Most metals' empty p shells aren't projected on, so their neighbours' counts and shares take in part of that weight.", "The remaining notes are on the crystal's structure and ground state.", "The gap in r²SCAN is typically 20 to 30% too narrow, by our tests."], "values": {"filled_shells": {"K 3p": {"electrons_per_atom": 6.0, "centre_eV": -13.92, "lower_mark_eV": -14.0, "upper_mark_eV": -13.8}, "B 2p": {"electrons_per_atom": 2.7, "centre_eV": -5.33, "lower_mark_eV": -8.9, "upper_mark_eV": -0.1}, "C 2p": {"electrons_per_atom": 2.3, "centre_eV": -5.24, "lower_mark_eV": -8.5, "upper_mark_eV": -4.3}, "N 2p": {"electrons_per_atom": 3.7, "centre_eV": -4.93, "lower_mark_eV": -5.8, "upper_mark_eV": -2.7}}, "shares_within_0.3_eV_of_the_valence_band_top_percent": {"N 2p": 45, "B 2p": 45, "C 2p": 8, "the rest": 2}, "shares_within_0.3_eV_of_the_conduction_band_bottom_percent": {"C 2p": 44, "N 2p": 39, "B 2p": 3, "the rest": 14}, "shares_of_the_highest_filled_state_percent": {"N 2p": 48, "B 2p": 44, "C 2p": 6, "the rest": 2}, "shares_of_the_lowest_empty_state_percent": {"C 2p": 46, "N 2p": 36, "B 2p": 2, "the rest": 16}}, "structure": {"cell": {"a": 10.708, "b": 13.32, "c": 8.961}, "sites": [["K", "16b", 0.0854, 0.2055, 0], ["B", "8a", 0, 0, 0.2913], ["C", "8a", 0, 0, 0.124], ["C", "16b", 0.1008, 0.4441, 0.8738], ["N", "8a", 0, 0, 0.9925], ["N", "16b", 0.0675, 0.1521, 0.6853]], "relaxed_in": "r²SCAN", "starting_structure": "a calculated one from the Materials Project"}, "ground_state": {"method": "r²SCAN", "program": "our DFT code", "energy_above_hull_meV_per_atom": 344, "magnetic_order": "none"}, "notes_on_the_results": {"notes": ["The highest energy at which K 3p holds most of the states is −13.80 eV, and the next band begins 1.50 eV above that."]}, "run_times": {"this_property": ["Our DFT code, r²SCAN single point with density of states (18 atoms, 4×4×4 k-mesh, 9×9×9 k-mesh for the density of states): 40 s on 16 vCPUs (AMD EPYC)."]}}